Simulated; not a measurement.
{"formula": "Y2Pt2Ge", "space_group": "C2/c", "property": "relaxed structure and formation energy", "method": {"name": "r²SCAN", "program": "our DFT code", "known_error": "On alloys and other crystals with few anions or none in our tests, it missed measured formation enthalpies by 0.05 eV per atom and volumes by 1.5% on average. Its competing phases and elements may have used any of our builds. Put on one zero, their energies agreed within 0.13 meV per atom in nine of ten, but about one magnetic run in fifty ended in another state."}, "notes": ["A learned potential took the relaxation's first steps, and DFT finished it. No distortion of lower symmetry was looked for, except any that an order of spins or orbitals brings, so the crystal may be unstable against one.", "The values with spin–orbit coupling rest on a further run, with no atom moved. All the others leave it out. In our tests on six compounds, our DFT code and VASP differed by 0.01 eV per atom on average in the coupling's effect on the formation energy.", "The hull is built from a list of measured and predicted phases of these elements, in the same method. Most of those were relaxed by a learned potential and then loosely by DFT, which in a few left the potential's cell as it was.", "In our tests the cohesive energies of 22 transition metals missed by 0.4 eV per atom on average, and a compound carries its elements' errors in proportion.", "The states at the Fermi level are averaged over about 0.1 eV.", "The formation energy is relative to hcp Y (ferromagnetic in r²SCAN, unlike the real metal; the moments lower that metal by about 40 meV per Y atom), fcc Pt and diamond Ge.", "Our list of phases has no other structure of this formula, so none was compared."], "structure": {"cell": {"a": 9.709, "b": 5.586, "c": 7.784, "beta": 106.01}, "sites": [["Y", "8f", 0.153, 0.1328, 0.1532], ["Pt", "8f", 0.1295, 0.378, 0.4903], ["Ge", "4e", 0, 0.6892, 0.25]], "relaxed_in": "r²SCAN", "before_relaxation": {"source": "a calculated one from the Alexandria database", "space_group": "C2/c", "cell": {"a": 9.772, "b": 5.642, "c": 7.795, "beta": 105.98}, "sites": [["Y", "8f", 0.1534, 0.1313, 0.1532], ["Pt", "8f", 0.1292, 0.3776, 0.4896], ["Ge", "4e", 0, 0.6915, 0.25]]}}, "values": {"formation_energy_eV_per_atom": -1.184, "energy_above_hull_meV_per_atom": 98, "cohesive_energy_eV_per_atom": 5.88, "band_gap_eV": 0.0, "states_at_fermi_level_per_eV_per_atom": 0.53, "unenhanced_sommerfeld_coefficient_mJ_per_K2_per_mol_of_atoms": 1.25, "density_g_per_cm3": 10.48, "volume_Å3_per_atom": 20.29, "magnetic_order": "none", "formation_energy_with_spin_orbit_eV_per_atom": -1.165, "band_gap_with_spin_orbit_eV": 0.0, "states_at_fermi_level_with_spin_orbit_per_eV_per_atom": 0.53, "dimensions_of_bonding": 3, "is_polar": false, "nearest_neighbours_Å": {"Pt–Ge": 2.61, "Y–Pt": 2.99}, "neighbours": {"Y": "6 Pt at 2.99 to 3.11 Å, 4 Ge at 3.09 to 3.61 Å and 5 Y at 3.47 to 3.68 Å", "Pt": "2 Ge at 2.61 and 2.69 Å, 2 Pt at 2.71 and 2.90 Å and 6 Y at 2.99 to 3.11 Å", "Ge": "4 Pt (2 at 2.61 and 2 at 2.69 Å) and 6 Y (2 at 3.09, 2 at 3.24 and 2 at 3.26 Å) [2 more Y at 3.61 Å]"}, "lowest_mixture_of_other_formulas": [{"formula": "YPtGe", "space_group": "Pmmn", "share_of_atoms": 0.6, "formation_energy_eV_per_atom": -1.237, "structure_is_by_analogy": true}, {"formula": "YPt", "space_group": "Pnma", "share_of_atoms": 0.4, "formation_energy_eV_per_atom": -1.351, "structure_is_from": "the Materials Project"}], "energy_above_that_mixture_meV_per_atom": 98}, "notes_on_the_results": {"notes": ["No lower state came from starting with parallel or opposed spins."]}, "run_times": {"relaxation_and_ground_state": ["The learned potential PET-MAD, first guess at the structure, which DFT may not use (10 atoms): 11 s on 4 vCPUs (AMD EPYC).", "Our DFT code, r²SCAN single point, 2 runs (10 atoms): 8 s (192 k-points, light settings) and 10 s (48 k-points, spin-polarised) on 4 vCPUs (AMD EPYC).", "Our DFT code, r²SCAN single point, 9 runs: from 9 s (10 atoms, 192 k-points, spin-polarised, light settings) to 33 s (20 atoms, 96 k-points, spin-polarised, light settings) on 16 vCPUs (Intel Xeon), summing to 2.7 min.", "Our DFT code, r²SCAN relaxation (10 atoms, 200 k-points, 7 steps): 12 s on 16 vCPUs (Intel Xeon).", "Our DFT code, r²SCAN single point with band energies (10 atoms, 240 k-points, bands at 320 k-points): 12 s on 16 vCPUs (Intel Xeon).", "Our DFT code, r²SCAN single point with density of states (10 atoms, 98 k-points, 784-point k-mesh for the density of states): 17 s on 16 vCPUs (Intel Xeon).", "Our DFT code, r²SCAN+SOC single point with density of states (10 atoms, 98 k-points, 784-point k-mesh for the density of states): 58 s on 16 vCPUs (Intel Xeon).", "Together these used 71 vCPU-minutes."]}}